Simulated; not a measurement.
{"formula": "Tl3AsS4", "space_group": "Pnma", "property": "relaxed structure and ground state", "method": {"name": "B3LYP", "program": "dft", "in_general": "The crystal is relaxed with density functional theory in a plane-wave PAW code, using B3LYP, a hybrid functional that was fitted to molecules, with a fifth of exact exchange, with spin. DFT starts from a learned potential's guess (PET-MAD or PET-OMat) where that lies near the starting structure, and from the starting structure too where the guess goes far. A few collinear magnetic orders are tried wherever a moment survives, and the relaxation keeps the starting symmetry unless such an order lowers it. All this is at 0 K, for perfectly ordered crystals, without zero-point energy, spin–orbit coupling, a Hubbard U or long-range dispersion forces. Here r²SCAN relaxes each crystal first and searches its magnetic orders. B3LYP then relaxes it again on a coarser k-mesh, and its energy is corrected to the usual mesh by the change that r²SCAN shows between the two. In HSE06, where we tested it, that leaves an error of about 2 meV per atom in an insulator, and up to 20 in a metal. Where both functionals give a crystal no moments and a gap of over 0.15 eV, and r²SCAN shows that the coarser mesh displaces its structure, that is corrected in the same way.", "caveats": ["Spin–orbit coupling, which is left out, may narrow this gap. In our tests on 202 insulators with thallium, pooled over methods from PBE and r²SCAN to hybrids and G₀W₀, it took 0.15 eV off the gap in the median, and up to 1.0."]}, "structure": {"cell": {"a": 9.776, "b": 11.602, "c": 9.553}, "sites": [["Tl", "4c", 0.0679, 0.25, 0.1101], ["Tl", "8d", 0.0901, 0.5626, 0.3059], ["As", "4c", 0.2092, 0.25, 0.5293], ["S", "4c", 0.1852, 0.25, 0.7595], ["S", "4c", 0.5043, 0.25, 0.061], ["S", "8d", 0.1741, 0.5965, 0.9686]], "relaxed_in": "B3LYP", "starting_structure": "a measured one from the Crystallography Open Database", "before_relaxation": {"space_group": "Pnma", "cell": {"a": 8.894, "b": 10.855, "c": 9.079}, "sites": [["Tl", "4c", 0.1163, 0.25, 0.1094], ["Tl", "8d", 0.0612, 0.5494, 0.3042], ["As", "4c", 0.2193, 0.25, 0.5256], ["S", "4c", 0.194, 0.25, 0.7662], ["S", "4c", 0.496, 0.25, 0.068], ["S", "8d", 0.1557, 0.5869, 0.9646]]}}, "values": {"volume_Å3_per_atom": 33.86, "density_g_per_cm3": 5.0, "formation_energy_eV_per_atom": -0.404, "band_gap_eV": 3.34, "least_direct_gap_eV": 3.34, "magnetic_order": "none"}, "measured": ["Measured at an unlisted temperature: a = 8.894 Å, b = 10.855 Å and c = 9.079 Å (Wilson et al., American Mineralogist 78, 1096, 1993; COD 9001566). The relaxed volume is 23.6% larger. In the measured cell, the relaxed fractional coordinates put the farthest atom 0.43 Å from its measured place."], "notes_on_the_results": {"notes": ["Relaxed Tl₃AsS₄: space group Pnma, 32 atoms in the primitive cell, 33.86 Å³ per atom, 5.00 g/cm³", "Neighbours: Tl1 has 4 S (2 at 3.06, 1 at 3.20 and 1 at 3.54 Å) [TlS₄, with angles of 71, 91, 95 and 172°]. Tl2 has 5 S at 3.12 to 3.52 Å [1 more S at 3.93 Å]. As has 4 S (1 at 2.18, 2 at 2.19 and 1 at 2.21 Å) [AsS₄ tetrahedron]. S1 has 1 As at 2.21 Å and 5 Tl (2 at 3.12, 2 at 3.52 and 1 at 3.54 Å). S2 has 1 As at 2.18 Å and 3 Tl (1 at 3.20 and 2 at 3.39 Å). S3 has 1 As at 2.19 Å and 3 Tl (1 at 3.06, 1 at 3.34 and 1 at 3.35 Å). The shortest Tl–As distance is 3.75 Å.", "Formation energy: −0.404 eV per atom, from hcp Tl (space group P6_3/mmc), grey As (space group R-3m) and orthorhombic S₈ (space group Fddd).", "Magnetism: no moments.", "r²SCAN had relaxed the crystal to 28.54 Å³ per atom.", "Band gap (B3LYP): 3.34 eV, direct, at the zone-boundary point k = (0, 0, 0.5). Spin–orbit coupling, which is left out, may narrow this gap. In our tests on 202 insulators with thallium, pooled over methods from PBE and r²SCAN to hybrids and G₀W₀, it took 0.15 eV off the gap in the median, and up to 1.0. On this structure r²SCAN's gap is 2.38 eV, and direct. Here k is in the reciprocal axes of the conventional cell."]}, "run_times": {"this_calculation": ["The learned potential PET-MAD, first guess at the structure, which DFT may not use (32 atoms): 12 s on 4 vCPUs (Intel Xeon).", "r²SCAN single point, 2 runs (32 atoms): 9 s (36 k-points) and 26 s (18 k-points, spin-polarised) on 16 vCPUs.", "r²SCAN single point (32 atoms, 8 k-points): 20 s on 4 vCPUs (AMD EPYC).", "r²SCAN relaxation, 2 runs (32 atoms): 17 s (54 k-points, 2 steps) and 19 s (18 k-points, 7 steps) on 16 vCPUs (AMD EPYC).", "B3LYP relaxation, 2 runs (32 atoms, 8 k-points): 1.8 min (2 steps) and 2.1 min (10 steps) on 32 vCPUs.", "r²SCAN single point with band energies, 3 runs (32 atoms, 8 k-points): from 10 s (bands at 13 k-points) to 2.1 min (bands at 47 k-points) on 16 vCPUs, summing to 2.5 min.", "r²SCAN single point with band energies (32 atoms, 8 k-points, bands at 4 k-points): 24 s on 4 vCPUs (AMD EPYC).", "B3LYP single point with band energies (32 atoms, 4 k-points, bands at 3 k-points): 39 s on 32 vCPUs (AMD EPYC).", "Together these used 3.4 vCPU-hours."]}}